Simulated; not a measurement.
{"formula": "PbCu2O2", "space_group": "C2/c", "property": "a calculation that gave no result", "of": "the paramagnet's gap, local moments and mass enhancement, from its d electrons' repulsion", "method": {"name": "DFT+DMFT, starting from the crystal as relaxed in r²SCAN", "program": "Quantum ESPRESSO 7.5", "settings": {"double_counting": "following", "kelvin": 600, "anion_u": true}, "in_general": "Dynamical mean-field theory solves open d shells' density–density repulsion by quantum Monte Carlo, without magnetic order, spin–orbit coupling or correlations between atoms. It starts from DFT, with a fixed U lowering anions' p levels. U is from linear response (±0.5 eV), and J 70% of the atom's. Gaps are mostly within 1 eV of measurement (Fe₂O₃'s is nearly doubled), γ within about threefold. Some Mott insulators stay metallic. Its bands are r²SCAN's, or PBEsol's if that loop fails, lets a d count run away or loses a high spin. In our tests its gaps on r²SCAN's and PBEsol's bands differed by up to about 0.8 eV, either way. On r²SCAN's its γ was lower in 9 of 10 metals, typically by 15%, and so further below measurement in 8. On r²SCAN's bands over a third of the high-spin oxides of Mn, Fe and Co didn't settle, and so got no values. On PBEsol's, the fluoride MnF₂'s gap is 2 to 4 eV too narrow. Quantum ESPRESSO gives the bands and U. TRIQS gives the orbitals and lattice sums, and w2dynamics the Monte Carlo, which TRIQS repeats. Our own scripts run the loop, fit the self-energy, and derive gaps, masses and γ."}, "notes": ["Its times may leave out other runs that it had begun."], "structure": {"cell": {"a": 8.125, "b": 8.349, "c": 6.013, "beta": 132.51}, "sites": [["Pb", "4e", 0, 0.3769, 0.25], ["Cu", "4a", 0, 0, 0], ["Cu", "4c", 0.25, 0.25, 0], ["O", "8f", 0.1709, 0.1803, 0.2074]], "relaxed_in": "r²SCAN", "starting_structure": "a measured one from the Crystallography Open Database"}, "notes_on_the_results": {"notes": ["In PBEsol without spin, the d shells of Cu1 and Cu2 have under 0.25 states in the nearest 1.5 eV of the filled bands or of the empty ones. That is this method's cut-off, so it finds no open shell to correlate."]}, "run_times": {"this_calculation": ["Quantum ESPRESSO, PBEsol ground state with its orbital projections (10 atoms): 32 s on 16 vCPUs (AMD EPYC)."]}}